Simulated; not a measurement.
{"formula": "Bi2MgO6", "space_group": "P4_2/mnm", "property": "vacancy", "of": {"defect": "O vacancy", "charge": 0}, "method": {"name": "r²SCAN supercell, relaxed in a fixed cell", "program": "dft", "known_error": "In 25 pure metals the vacancy's energy was 0.3 eV from the measured one on average and up to 1.1 eV off, and O's in twelve oxides 0.8 eV and up to 1.9; no alloy or metallic compound was checked, and of magnetic compounds only two oxides, whose O vacancies were 0.3 and 0.9 eV too high."}, "notes": ["Only the neutral defect was calculated, though in a crystal with a gap a charged one may cost less.", "An element's sites are numbered in the order in which the structure lists them.", "The values leave out spin–orbit coupling.", "The remaining notes are on the crystal's structure and ground state.", "The ground state's two gaps alone don't show whether spin–orbit coupling has inverted the bands."], "caution": "The crystal's structure or ground state is in some doubt; see the notes after the results.", "structure": {"cell": {"a": 4.843, "c": 9.762}, "sites": [["Bi", "4e", 0, 0, 0.333], ["Mg", "2a", 0, 0, 0], ["O", "4f", 0.3035, 0.3035, 0], ["O", "8j", 0.3075, 0.3075, 0.3344]], "relaxed_in": "r²SCAN", "starting_structure": "a calculated one from the Materials Project"}, "values": {"formation_energy_with_its_atom_put_in_its_element_eV": null, "element_as": null, "change_of_net_moment_muB": null}, "ground_state": {"method": "r²SCAN", "program": "dft", "energy_above_hull_meV_per_atom": 14, "magnetic_order": "none"}, "notes_on_the_results": {"notes": ["Its energy isn't settled. The electrons or holes that it frees crowd the bands of so small a supercell, which can make its energy far too high. In a supercell of 90 atoms that repeats every 10.8 Å, the calculation gave 0.45 eV for the vacancy on O1, against O₂ molecules. That is after 1.13 eV was taken off, by an estimate, for electrons or holes that crowd the bands. A lone vacancy's energy in this crystal may be very different, so nothing here counts as a value. A learned potential (PET-OMat) gave DFT its first guess.", "The remaining notes are on the crystal's structure and ground state.", "In r²SCAN, a gap as narrow as this crystal's is often half the real one, or less."]}, "run_times": {"this_property": ["The learned potential PET-OMat, relaxations of a supercell with a vacancy (89 atoms, 2 defect positions): 55 s on 16 vCPUs (AMD EPYC).", "r²SCAN relaxation in a fixed cell, 3 runs (12 k-points): from 55 s (90 atoms, 6 steps) to 1.8 min (89 atoms, 9 steps) on 16 vCPUs (AMD EPYC), summing to 3.8 min.", "r²SCAN single point, 8 runs (89 atoms): from 43 s (12 k-points) to 2.7 min (48 k-points) on 16 vCPUs (AMD EPYC), summing to 12 min.", "r²SCAN single point, 2 runs (18 atoms): 15 s (60 k-points) and 49 s (240 k-points) on 4 vCPUs (AMD EPYC).", "Together these used 4.6 vCPU-hours.", "Its runs, timed or not, include those on the perfect crystal, but not any shared ones behind its element's energy."]}}